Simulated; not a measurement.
{"formula": "TaNbFe", "space_group": "I4mm", "property": "orbital make-up of the electronic states", "method": {"name": "r²SCAN, with Löwdin's projections of the states", "program": "our DFT code", "known_error": "In our tests on 61 crystals, our DFT code and VASP agreed within 0.05 eV on a centre and 1 point on a share nine times in ten, but another choice of orbitals often changes a share by 10 to 60% of itself, and typically moves a centre by 0.1 eV, or by 0.3 for an early metal's d and 0.7 for a metal's p."}, "notes": ["Our DFT code projects the states on free atoms' orbitals, made orthogonal by Löwdin's method, and our own script averages over energy, so counts and shares are approximate.", "A shell's centre is the mean energy of the middle 80% of its filled states, over all its element's atoms, and its marks are the means around their 10% and 90% points. Its count includes its share of the bonds, so a formally empty shell has one too.", "Energies are from the Fermi level, and states are counted down to −12 eV, or −17 for Ta 5d and Nb 4d. A shell may have gaps between its marks, so its centre is a mean and needn't be a level. Weight in a distant band can pull a mark far out, and the centre too.", "Densities of states are of both spins, and are converged to about 5%, except beside narrow peaks and in dips. Those at the Fermi level are averaged over about 0.1 eV, so beside a steep edge they take in its tail.", "The rest of the states lies in shells that aren't named, such as most elements' outer s, or in no orbital, as between the atoms. Most metals' empty p shells aren't projected on, so their neighbours' counts and shares take in part of that weight.", "These states are calculated without spin–orbit coupling, which would split Ta 5d.", "The remaining notes are on the crystal's structure and ground state.", "r²SCAN puts the magnetic metals Cr, Fe and Co too low in energy beside many of their compounds, so one that has been made can seem unstable, most of all where that element is among its competing phases.", "r²SCAN can give a metal moments that are too large, or that the real one lacks, and can choose the wrong order."], "structure": {"cell": {"a": 3.112, "c": 9.842}, "sites": [["Ta", "2a", 0, 0, 0], ["Nb", "2a", 0, 0, 0.3115], ["Fe", "2a", 0, 0, 0.6536]], "relaxed_in": "r²SCAN", "starting_structure": "a calculated one from the Alexandria database"}, "values": {"filled_shells": {"Ta 5d": {"electrons_per_atom": 4.0, "centre_eV": -2.46, "lower_mark_eV": -4.4, "upper_mark_eV": -0.8}, "Nb 4d": {"electrons_per_atom": 4.3, "centre_eV": -2.4, "lower_mark_eV": -4.4, "upper_mark_eV": -0.7}, "Fe 3d": {"electrons_per_atom": 6.8, "centre_eV": -2.32, "lower_mark_eV": -3.9, "upper_mark_eV": -0.9}}, "states_at_the_fermi_level_per_eV_per_atom": 0.44, "mean_states_per_eV_per_atom_in_ranges_from_the_fermi_level": {"−1.5 to 0 eV": 0.99, "−0.3 to 0 eV": 0.47, "0 to 0.3 eV": 0.72, "0 to 1.5 eV": 0.95}, "shares_at_the_fermi_level_percent": {"Nb 4d": 34, "Ta 5d": 26, "Fe 3d": 19, "the rest": 21}, "states_at_the_fermi_level_per_eV_per_atom_of_its_element": {"Ta 5d": 0.35, "Nb 4d": 0.45, "Fe 3d": 0.25}}, "ground_state": {"method": "r²SCAN", "program": "our DFT code", "energy_above_hull_meV_per_atom": 75, "magnetic_order": "ferromagnetic"}, "notes_on_the_results": {"notes": ["Within 1.5 eV of the Fermi level the density of states, per eV and atom and averaged over about 0.1 eV, is highest (1.48) at the lower end of that range. Within 1.5 eV of the Fermi level it is lowest (0.42) at −0.05 eV."]}, "run_times": {"this_property": ["Our DFT code, r²SCAN single point with density of states (3 atoms, 12×12×12 k-mesh, 22×22×22 k-mesh for the density of states, spin-polarised): 35 s on 16 vCPUs (Intel Xeon)."]}}